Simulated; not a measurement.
{"formula": "SrEuAl3O7", "space_group": "Cmm2", "property": "Bader charges", "method": {"name": "r²SCAN, with Bader's analysis of the density", "program": "our DFT code", "known_error": "In our tests on over 100 crystals, our DFT code's and VASP's mean charges of an element differed by 0.01 e in the median, and by about 0.3 e at most, in perchlorates, where our DFT code's match a calculation with all the electrons."}, "notes": ["Sites are numbered by element in the order of the structure's list, and are given only where an element's atoms differ by 0.05 e or more.", "A Bader charge is not an oxidation state: in a salt it's usually smaller, and in an alloy it also counts how the atoms share the space.", "Our own script averages the atoms' charges, and gives any maximum of the density on a bond between two like atoms of a non-metal or metalloid to those atoms.", "The remaining notes are on the crystal's structure and ground state.", "r²SCAN puts Eu's filled 4f levels too high, which narrows the gap of a compound of divalent Eu or closes it, and its volume can be 5% too small. It also binds trivalent Eu too weakly, by about 0.6 eV for each Eu atom beyond its usual error, in our test against measurement.", "Beside the open 4f shell of trivalent Ce, Eu or Yb, the gap in r²SCAN usually opens at the 4f levels, and was 4 to 8 times too narrow in our tests on five oxides.", "r²SCAN can choose the wrong magnetic order, or give one to a crystal that really has none."], "caution": "The crystal's structure or ground state is in some doubt; see the notes after the results.", "values": {"mean_charges_e": {"Sr": 1.65, "Eu": 2.15, "Al": 2.55, "O": -1.64}, "charges_of_unlike_sites_e": {"O1": -1.69, "O2": -1.65, "O3": -1.56, "O4": -1.54, "O5": -1.68, "O6": -1.66}, "mean_basin_volumes_Å3": {"Sr": 16.9, "Eu": 15.7, "Al": 3.5, "O": 16.4}}, "structure": {"cell": {"a": 11.01, "b": 11.125, "c": 5.165}, "sites": [["Sr", "4e", 0, 0.1615, 0], ["Eu", "4d", 0.3389, 0, 0.0224], ["Al", "4c", 0.25, 0.25, 0.503], ["Al", "4d", 0.1474, 0, 0.469], ["Al", "4e", 0, 0.3592, 0.5486], ["O", "2a", 0, 0, 0.3524], ["O", "2b", 0, 0.5, 0.7017], ["O", "4d", 0.1576, 0, 0.8033], ["O", "4e", 0, 0.3718, 0.2117], ["O", "8f", 0.1254, 0.2898, 0.6941], ["O", "8f", 0.2175, 0.1229, 0.3091]], "relaxed_in": "r²SCAN", "starting_structure": "a guess, made by putting other elements into another crystal's structure, and relaxing or resizing it with learned potentials"}, "ground_state": {"method": "r²SCAN", "program": "our DFT code", "energy_above_hull_meV_per_atom": 15, "magnetic_order": "ferromagnetic", "kind_of_order_is_decided_in_this_method": false}, "notes_on_the_results": {"notes": ["The remaining notes are on the crystal's structure and ground state.", "Its Eu has a moment of about 6 μB, which marks it as trivalent, or nearly so. The real trivalent ion has no moment in its ground state, since its orbital moment, which is left out here, cancels its spin. r²SCAN also puts its one empty majority-spin 4f level at or just above the Fermi level, which closes any real gap or makes it far too narrow.", "The magnetic order is undecided, since the lowest states are too close to rank with confidence."]}, "run_times": {"this_property": ["Our DFT code, r²SCAN single point with Bader charges (24 atoms, 128 k-points, spin-polarised): 77 s on 16 vCPUs (Intel Xeon)."]}}